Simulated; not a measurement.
{"formula": "La4FeSb2S10", "space_group": "Pbcm", "property": "band gap and magnetic moments under pressure", "method": {"name": "r²SCAN, from cells of slightly less and more volume with the shape and atoms relaxed, at 0 K", "program": "dft", "known_error": "In our tests of r²SCAN on nine mostly stiff crystals without moments, the gap's dE/d ln V was on average 1.0 eV from the measured one and its dE/dP 7 meV per GPa, though a soft crystal's error per GPa can be many times that, and those tests say nothing of a magnet's slopes."}, "notes": ["The slopes leave out spin–orbit coupling, which can change them.", "The remaining notes are on the crystal's structure and ground state.", "r²SCAN can choose the wrong magnetic order, or give one to a crystal that really has none."], "caution": "Some of these results are doubtful; see the notes after them.", "structure": {"cell": {"a": 15.109, "b": 7.679, "c": 13.352}, "sites": [["La", "4c", 0.1245, 0.25, 0], ["La", "4c", 0.6256, 0.25, 0], ["La", "4d", 0.1907, 0.618, 0.25], ["La", "4d", 0.4376, 0.3773, 0.25], ["Fe", "4c", 0.3767, 0.25, 0], ["Sb", "4d", 0.0366, 0.9566, 0.25], ["Sb", "4d", 0.2841, 0.0455, 0.25], ["S", "4d", 0.1265, 0.2354, 0.25], ["S", "4d", 0.3739, 0.7598, 0.25], ["S", "8e", 0.0441, 0.5744, 0.1049], ["S", "8e", 0.2088, 0.588, 0.605], ["S", "8e", 0.2914, 0.0768, 0.6012], ["S", "8e", 0.4639, 0.0884, 0.1045]], "relaxed_in": "r²SCAN", "starting_structure": "a measured one from the Crystallography Open Database"}, "values": {"gap_slope_with_pressure_meV_per_GPa": -40.0, "gap_slope_with_log_volume_eV": 2.51, "least_direct_gap_slope_with_log_volume_eV": 2.51, "log_moment_slope_with_log_volume": 0.09, "hydrostatic_bulk_modulus_GPa": 62.8}, "ground_state": {"method": "r²SCAN", "program": "dft", "energy_above_hull_meV_per_atom": 0, "band_gap_eV": 0.39, "band_gap_with_spin_orbit_eV": 0.39, "magnetic_order": "antiferromagnetic"}, "notes_on_the_results": {"notes": ["With 1% less and more volume (steps of 0.01 in ln V), and the shape and atoms relaxed, in the same magnetic order, the pressure changes by +0.64 and −0.61 GPa, which is a bulk modulus of 62.8 GPa. Each 1% of volume changes a by 0.29%, b by 0.39% and c by 0.32%.", "The r²SCAN gap changes by −25 meV when squeezed and by +25 meV when stretched, so dE/d ln V is 2.51 eV and dE/dP is −40.0 meV per GPa.", "The gap stays direct, so the least direct gap has nearly the same slope.", "The integral of the spin density's size, which is 0.24 μB per atom, changes by −0.09% when squeezed and by +0.09% when stretched, so d ln m/d ln V is 0.09.", "Its elastic constants didn't settle whether the structure is mechanically stable, and these results are for it with its symmetry kept.", "The remaining notes are on the crystal's structure and ground state.", "The ground state's band edges weren't searched for again with spin–orbit coupling, so its gap with that may be too wide.", "Without a U, the gap in r²SCAN of a compound with moments on an open d shell can be several times too narrow."]}, "run_times": {"this_property": ["r²SCAN relaxation in a fixed cell, 6 runs (68 atoms, 45 k-points, spin-polarised): from 3.0 min (1 step) to 13 min (6 steps) on 16 vCPUs (AMD EPYC), summing to 63 min.", "r²SCAN single point with band energies, 3 runs (68 atoms, 45 k-points, bands at 16 k-points, spin-polarised): 3.4 to 5.9 min each on 16 vCPUs (AMD EPYC), summing to 14 min.", "Together these used 21 vCPU-hours."]}}